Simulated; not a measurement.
{"formula": "Li4US4", "space_group": "C2/m", "property": "relaxed structure and formation energy", "method": {"name": "r²SCAN", "program": "dft", "known_error": "On compounds of Pa to Cm in our tests, with or without rVV10, it missed over 50 measured formation enthalpies by 0.07 to 0.08 eV per atom and 147 volumes by 2.2% on average. Its competing phases and elements may have used any of our builds. Put on one zero, their energies agreed within 0.13 meV per atom in nine of ten, but about one magnetic run in fifty ended in another state."}, "notes": ["A learned potential took the relaxation's first steps, and DFT finished it. No distortion of lower symmetry was looked for, except any that an order of spins or orbitals brings, so the crystal may be unstable against one.", "The values with spin–orbit coupling rest on a further run, with no atom moved and the spins started along c. All the others leave it out. With Pa to Cm we haven't tested the coupling's effect on the formation energy against measurement, and it can differ much between functionals and between programs.", "The hull is built from a list of measured and predicted phases of these elements, in the same method. Most of those were relaxed by a learned potential and then loosely by DFT, which in a few left the potential's cell as it was.", "In our tests the cohesive energies of Th to Cm missed by up to 1 eV per atom.", "A label such as Li1 counts that element's sites, in the structure's order.", "The formation energy is relative to bcc Li, α-U and orthorhombic S₈.", "Our list of phases has no other structure of this formula, so none was compared.", "A partly filled 5f shell has several states in r²SCAN, and a calculation can end in one that is up to 0.1 eV per atom above the lowest, with another gap and another ranking of the magnetic orders.", "The moments on uranium are the spins alone, without the orbital moment, which opposes the spin and is usually as large or larger. The real moments on uranium, and their order, may be quite different, or they may vanish.", "Uranium has no stable isotope, so this crystal is radioactive.", "Its gap is called direct or indirect in the zone of the magnetic cell, which is twice as large as the crystal's primitive cell and folds its bands. r²SCAN puts the filled 5f levels of uranium too high and the empty ones too low, so the real gap may be much wider than r²SCAN's.", "With spin–orbit coupling a gap in r²SCAN is usually too narrow, so it needn't be nearer the real one than the gap without.", "r²SCAN can choose the wrong magnetic order, or give one to a crystal that really has none."], "structure": {"cell": {"a": 12.56, "b": 3.92, "c": 9.346, "beta": 125.4}, "sites": [["Li", "4i", 0.2032, 0, 0.8164], ["Li", "4i", 0.3492, 0, 0.6235], ["U", "2a", 0, 0, 0], ["S", "4i", 0.2334, 0, 0.3066], ["S", "4i", 0.4188, 0, 0.1202]], "relaxed_in": "r²SCAN", "before_relaxation": {"source": "a calculated one from the Alexandria database", "space_group": "C2/m", "cell": {"a": 12.611, "b": 3.866, "c": 9.301, "beta": 124.75}, "sites": [["Li", "4i", 0.2068, 0, 0.8208], ["Li", "4i", 0.3509, 0, 0.6225], ["U", "2a", 0, 0, 0], ["S", "4i", 0.2308, 0, 0.3033], ["S", "4i", 0.4199, 0, 0.1233]]}}, "values": {"formation_energy_eV_per_atom": -1.608, "energy_above_hull_meV_per_atom": 26, "cohesive_energy_eV_per_atom": 4.23, "band_gap_eV": 0.62, "gap_is_direct": false, "least_direct_gap_eV": 0.69, "density_g_per_cm3": 3.49, "volume_Å3_per_atom": 20.84, "magnetic_order": "antiferromagnetic", "kind_of_order_is_decided_in_this_method": true, "net_moment_μB_per_formula_unit": 0.0, "formation_energy_with_spin_orbit_eV_per_atom": -1.609, "band_gap_with_spin_orbit_eV": 0.44, "dimensions_of_bonding": 3, "is_polar": false, "nearest_neighbours_Å": {"Li–S": 2.43, "U–S": 2.66}, "neighbours": {"Li1": "5 S (1 at 2.55, 2 at 2.62 and 2 at 2.76 Å) [LiS₅ square pyramid]", "Li2": "4 S (1 at 2.43 and 3 at 2.48 Å) [LiS₄, with angles of 101, 105, 106 and 136°]", "U": "6 S (2 at 2.66 and 4 at 2.73 Å) [US₆ octahedron]", "S1": "5 Li (1 at 2.43, 2 at 2.48 and 2 at 2.62 Å) and 1 U at 2.66 Å", "S2": "4 Li (1 at 2.48, 1 at 2.55 and 2 at 2.76 Å) and 2 U at 2.73 Å"}, "shortest_distances_of_other_pairs_Å": {"Li–Li": 2.95, "Li–U": 3.48, "U–U": 3.92}, "lowest_mixture_of_other_formulas": [{"formula": "Li2US3", "space_group": "C2/m", "share_of_atoms": 0.667, "formation_energy_eV_per_atom": -1.695, "structure_is_from": "the Materials Project"}, {"formula": "Li2S", "space_group": "Fm-3m", "share_of_atoms": 0.333, "formation_energy_eV_per_atom": -1.511, "structure_is_from": "the Materials Project"}], "energy_above_that_mixture_meV_per_atom": 26}, "notes_on_the_results": {"notes": ["Through its 5 S, Li1 shares edges with 5 Li and 3 U, and corners with 7 Li (Li–S–Li 106 to 171°) and 2 U. Through its 4 S, Li2 shares edges with 3 Li and 2 U, and corners with 9 Li (Li–S–Li 105 to 171°) and 1 U. Through its 6 S, U shares edges with 10 Li and 2 U, and corners with 6 Li.", "The relaxed crystal is itself among the listed phases, one from Alexandria.", "Spin–orbit coupling changes the gap by at most a third, and on average narrows the direct gaps by under a third of the least one, so the bands are taken not to be inverted by it."]}, "run_times": {"relaxation_and_ground_state": ["The learned potential PET-OMat, first guess at the structure, which DFT may not use (9 atoms): 13 s on 4 vCPUs (AMD EPYC).", "r²SCAN single point, 7 runs (9 atoms): from 7 s (108 k-points, light settings) to 61 s (108 k-points, spin-polarised, light settings) on 4 vCPUs, summing to 3.1 min.", "r²SCAN single point, 8 runs (spin-polarised): from 9 s (18 atoms, 60 k-points, light settings) to 41 s (36 atoms, 40 k-points, light settings) on 16 vCPUs, summing to 2.6 min.", "r²SCAN relaxation, 5 runs (spin-polarised): from 51 s (18 atoms, 48 k-points, 5 steps) to 6.9 min (18 atoms, 100 k-points, 5 steps) on 16 vCPUs, summing to 18 min.", "r²SCAN relaxation, with its SCF unconverged (18 atoms, 100 k-points, spin-polarised): 66 s on 16 vCPUs (Intel Xeon).", "r²SCAN single point, 2 runs (18 atoms, 100 k-points, spin-polarised): 82 s to 2.5 min each on 16 vCPUs (Intel Xeon).", "r²SCAN single point with band energies, 3 runs (18 atoms, spin-polarised): from 17 s (36 k-points, bands at 15 k-points) to 55 s (100 k-points, bands at 74 k-points) on 16 vCPUs, summing to 2.0 min.", "r²SCAN+SOC single point with band energies, 2 runs (18 atoms, 36 k-points): 33 s (bands at 15 k-points) and 76 s (with a search for the band edges over many further k-points) on 16 vCPUs (Intel Xeon).", "Together these used 8.0 vCPU-hours."]}}